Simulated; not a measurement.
{"formula": "LiGaCrO4", "space_group": "C2/c", "property": "effective masses", "method": {"name": "r²SCAN+U without spin–orbit coupling or phonons, as the bare bands' conductivity masses, averaged over each edge's carriers at 300 K", "program": "The DFT code and BoltzTraP2 26.3.1"}, "notes": ["A carrier's mass is the harmonic mean over directions.", "The distance to the next band is the least at one k-point, among the states within 0.1 eV of the edge.", "A density-of-states mass is that of one band with both spins which would hold as many carriers.", "The moments are held in their order, which a real crystal may have lost at 300 K. Another order, even of nearly the same energy, can halve or double a heavy mass.", "These masses can depend strongly on the U, and with the same U two codes differed by a quarter in one of our tests. Real carriers in such a crystal may hop as small polarons, which are left out.", "Coordinates of k are in the reciprocal axes of the conventional cell.", "The remaining notes are on the crystal's structure and ground state.", "r²SCAN+U can choose the wrong magnetic order, or give one to a crystal that really has none.", "With a U, an order of the d orbitals can distort a crystal far more than it really does."], "caution": "Some of these results are doubtful; see the notes after them.", "values": {"electron_mass_mₑ": 3.1, "electron_masses_by_direction_mₑ": {"at 7° from a": 2.5, "along b": 2.9, "at 7° from the normal to the ab plane": 4.6}, "electron_density_of_states_mass_mₑ": 2.9, "effective_density_of_conduction_states_at_300_K_per_cm3": 1.2e+20, "conduction_bottom_at": "near k = (0, 0, 0.41)", "distance_to_the_next_conduction_band_of_its_spin_eV": 0.0, "distance_to_the_conduction_bottom_of_the_other_spin_eV": 1.63, "hole_mass_mₑ": 3.3, "hole_masses_by_direction_mₑ": {"along c": 1.5, "normal to the bc plane": 4.6, "along b": 27}, "hole_density_of_states_mass_mₑ": 7.2, "effective_density_of_valence_states_at_300_K_per_cm3": 4.8e+20, "valence_top_at": "near k = (0.85, 0.26, −0.41)", "distance_to_the_next_valence_band_of_its_spin_eV": 0.0, "distance_to_the_valence_top_of_the_other_spin_eV": 0.74}, "structure": {"cell": {"a": 8.174, "b": 8.212, "c": 5.797, "beta": 134.28}, "sites": [["Li", "4e", 0, 0.3704, 0.25], ["Ga", "4c", 0.25, 0.25, 0], ["Cr", "4a", 0, 0, 0], ["O", "8f", 0.0091, 0.2318, 0.5323], ["O", "8f", 0.2194, 0.0061, 0.9741]], "relaxed_in": "r²SCAN+U (U = 1 eV on Cr)", "starting_structure": "a calculated one from the Alexandria database"}, "ground_state": {"method": "r²SCAN+U", "program": "dft", "energy_above_hull_meV_per_atom": 96, "magnetic_order": "ferromagnetic"}, "notes_on_the_results": {"notes": ["HSE06 puts the valence top at Γ, so the holes' masses may differ from these.", "The gap of these bands, 0.70 eV, is well under HSE06's, 2.19, but HSE06 can overstate the gaps of such compounds, so either may be the nearer.", "A check of the slopes at some points suggests that the interpolation makes the holes about 13% too heavy.", "The remaining notes are on the crystal's structure and ground state.", "The crystal's relaxation began in space group Imma with 14 atoms in the primitive cell, and didn't keep that symmetry.", "In our tests on oxides of tetravalent or pentavalent Cr, so narrow a gap in r²SCAN with a U was typically a quarter of HSE06's. So it may be several times too narrow, though the only one that we could set against measurement was too wide."], "on_the_method": {"known_error": "We have no test on magnets or on bands as narrow as its electrons' and holes', whose masses depend strongly on the functional and the U, and whose real carriers often hop as small polarons."}}, "run_times": {"this_property": ["r²SCAN+U single point with band energies, 6 runs (14 atoms, 384 k-points, spin-polarised): from 11 s (bands at 2 k-points) to 21 s (bands at 320 k-points) on 16 vCPUs (AMD EPYC), summing to 99 s.", "BoltzTraP2, band interpolation and Boltzmann transport (14 atoms, 6 bands, 622 irreducible k-points): 10 s on 4 vCPUs (Intel Xeon).", "Together these used 27 vCPU-minutes."]}}